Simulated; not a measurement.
{"formula": "C17H16N2O", "space_group": "P1", "property": "refractive index and optical absorption", "method": {"name": "r²SCAN+rVV10 by independent particles, moved to HSE06's gap, without excitons, local fields, phonons or spin–orbit coupling", "program": "dft", "known_error": "In our tests on three crystals of molecules or rare-gas atoms the refractive index was 6 to 9% too high, partly because their relaxed cells are denser than the measured ones."}, "notes": ["Local fields, which are strong in a molecule or a molecular ion, would lower the index most along its bonds, and can halve the birefringence, though they hardly changed a carbonate's.", "The onsets rest on HSE06's gap, which is too narrow in such crystals, and leave out excitons, which lower a real edge and so take back much of that error, or reverse it. In our two tests, that gap lay 0.3 and 0.4 eV above the measured edge of absorption.", "Coordinates of k are in the reciprocal axes of the conventional cell.", "The remaining notes are on the crystal's structure and ground state.", "In a crystal of molecules, the gap in r²SCAN+rVV10 was typically 35 to 45% narrower than by G₀W₀ in our tests."], "values": {"refractive_index_at_long_wavelengths": 1.78, "electronic_permittivity": 3.16, "refractive_index_at_589_nm": 1.82, "refractive_index_at_589_nm_by_polarisation": {"at 42° from c": 1.75, "at 30° from a": 1.8, "at 47° from b": 1.9}, "birefringence_at_long_wavelengths": 0.138, "birefringence_at_589_nm": 0.151, "abbe_number": 28, "onset_of_direct_absorption_at_1_per_μm_eV": 5.07, "onset_above_band_gap_eV": 0.21, "onset_of_direct_absorption_at_10_per_μm_eV": 5.27, "direct_absorption_at_589_nm_per_μm": 0, "efficiency_of_an_ideal_solar_cell_0.5_μm_thick_by_direct_absorption_percent": 0.0}, "structure": {"cell": {"a": 4.947, "b": 5.539, "c": 11.633, "alpha": 84.39, "beta": 79.86, "gamma": 88.45}, "sites": [["C", "1a", 0, 0, 0], ["C", "1a", 0.014, 0.0221, 0.4619], ["C", "1a", 0.0214, 0.2329, 0.8115], ["C", "1a", 0.1747, 0.1659, 0.0302], ["C", "1a", 0.1951, 0.4002, 0.8426], ["C", "1a", 0.2326, 0.0613, 0.3528], ["C", "1a", 0.2721, 0.3654, 0.9522], ["C", "1a", 0.2968, 0.1649, 0.1404], ["C", "1a", 0.3843, 0.4322, 0.1368], ["C", "1a", 0.4402, 0.8651, 0.3462], ["C", "1a", 0.4586, 0.5141, 0.0057], ["C", "1a", 0.5822, 0.9619, 0.6515], ["C", "1a", 0.6039, 0.176, 0.5772], ["C", "1a", 0.7787, 0.7801, 0.6316], ["C", "1a", 0.8195, 0.2067, 0.4832], ["C", "1a", 0.9241, 0.0352, 0.8896], ["C", "1a", 0.9943, 0.8097, 0.5369], ["H", "1a", 0.0089, 0.9382, 0.2402], ["H", "1a", 0.0237, 0.4539, 0.2325], ["H", "1a", 0.1456, 0.6657, 0.5211], ["H", "1a", 0.2672, 0.5558, 0.7818], ["H", "1a", 0.3444, 0.2282, 0.3571], ["H", "1a", 0.4294, 0.7095, 0.9886], ["H", "1a", 0.483, 0.0489, 0.1319], ["H", "1a", 0.4139, 0.9406, 0.7251], ["H", "1a", 0.4529, 0.3201, 0.5929], ["H", "1a", 0.5557, 0.4521, 0.1831], ["H", "1a", 0.6745, 0.4706, 0.9734], ["H", "1a", 0.7642, 0.6138, 0.6898], ["H", "1a", 0.7895, 0.9073, 0.8639], ["H", "1a", 0.8331, 0.3734, 0.4254], ["H", "1a", 0.9294, 0.8424, 0.0596], ["H", "1a", 0.9616, 0.2543, 0.7257], ["O", "1a", 0.1551, 0.5703, 0.1876], ["N", "1a", 0.1041, 0.0948, 0.2479], ["N", "1a", 0.6032, 0.7118, 0.337]], "relaxed_in": "r²SCAN+rVV10", "starting_structure": "a measured one from the Crystallography Open Database"}, "ground_state": {"method": "r²SCAN+rVV10", "program": "dft", "energy_above_hull_meV_per_atom": 194, "magnetic_order": "none"}, "notes_on_the_results": {"notes": ["Every transition is moved up by 0.82 eV, which makes the least direct gap 5.06 eV, as in HSE06. The band gap in HSE06 is 4.86 eV, and without phonons nothing is absorbed between the two.", "The transition across r²SCAN+rVV10's least direct gap, at the zone-boundary point k = (0.5, 0.5, 0), is weak: its Kane energy 2|p|²/m is 0.05 eV, as a mean over polarisations. The first transition at that point whose mean Kane energy is 1 eV or more lies 0.35 eV higher.", "The polarisations' onsets lie close together: their spread, from where one reaches 1 per μm to where all do, is 0.07 eV.", "Up to 12 eV, the mean ε₂, smoothed by 0.1 eV, has peaks of 6.2 at 6.1 eV, 1.1 at 7.3 eV and 2.1 at 9.1 eV.", "The remaining notes are on the crystal's structure and ground state.", "Its volume ends 7% smaller than in the measured structure from which it began. The calculation leaves out thermal and zero-point expansion."]}, "run_times": {"this_property": ["HSE06 single point with band energies (36 atoms, 24 k-points, bands at 6 k-points): 26 s on 16 vCPUs (AMD EPYC).", "r²SCAN+rVV10 single point with independent-particle optics (36 atoms, 60 k-points, 30-point k-mesh for the optics, 131 bands, k·p interpolation between the k-points): 26 s on 16 vCPUs (AMD EPYC).", "r²SCAN+rVV10 single point with independent-particle optics (36 atoms, 60 k-points, 1 k-point for the optics, 53 empty bands): 28 s on 16 vCPUs (AMD EPYC).", "Together these used 21 vCPU-minutes."]}}